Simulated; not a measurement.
{"formula": "Bi2CuO3(SO4)", "space_group": "C2/c", "property": "orbital make-up of the electronic states", "method": {"name": "r²SCAN+U (U = 3 eV on Cu), with Löwdin's projections of the states", "program": "our DFT code", "known_error": "In our tests on eleven compounds of Cr to Ni, VASP's U, which acts on other orbitals than our DFT code's, gave the d states 1 to 9 points more of the valence edge, in one made the lowest empty state another band's, and moved the d states' centre up by up to 0.4 eV and the anion's p down by up to 0.6 in the five where those were compared, while another choice of orbitals often changes a share by 10 to 60% of itself."}, "notes": ["Our DFT code projects the states on free atoms' orbitals, made orthogonal by Löwdin's method, and our own script averages over energy, so counts and shares are approximate.", "A shell's centre is the mean energy of the middle 80% of its filled states, over all its element's atoms, and its marks are the means around their 10% and 90% points. Its count includes its share of the bonds, so a formally empty shell has one too.", "What a shell has below the lowest energy that is counted, as in the 2s bands of N, O and F, is left out, so its count can be short.", "Energies are from the valence-band top, and states are counted down to −12 eV, or −17 for Bi 6s. A shell may have gaps between its marks, so its centre is a mean and needn't be a level. Weight in a distant band can pull a mark far out, and the centre too.", "The U lowers the filled states of the shell that it acts on and raises the empty ones, so these figures depend on its size.", "The shares of the highest filled and the lowest empty state are means over any states that are degenerate with them. Those within 0.3 eV can differ, since a flatter band nearby can outweigh that state.", "The rest of the states lies in shells that aren't named, such as most elements' outer s, or in no orbital, as between the atoms. Most metals' empty p shells aren't projected on, so their neighbours' counts and shares take in part of that weight.", "These states are calculated without spin–orbit coupling, which would split Bi 6p.", "The remaining notes are on the crystal's structure and ground state.", "In our tests on ten oxides and oxychlorides of divalent Cu, the gap in r²SCAN with a U missed measured ones by 0.4 eV on average, and was from 1.0 too narrow to 0.4 too wide.", "r²SCAN+U can choose the wrong magnetic order, or give one to a crystal that really has none.", "Where Cu is beyond divalent, the gap and the moments can be false: r²SCAN with a U gave both to LaCuO₃, whose films are paramagnetic metals (Wang et al., arXiv:2504.07369, 2025)."], "caution": "The crystal's structure or ground state is in some doubt; see the notes after the results.", "values": {"filled_shells": {"Bi 6s": {"electrons_per_atom": 1.8, "centre_eV": -8.22, "lower_mark_eV": -10.2, "upper_mark_eV": -1.5}, "Bi 6p": {"electrons_per_atom": 1.3, "centre_eV": -3.53, "lower_mark_eV": -6.2, "upper_mark_eV": -1.0}, "Cu 3d": {"electrons_per_atom": 9.2, "centre_eV": -3.1, "lower_mark_eV": -5.3, "upper_mark_eV": -1.0}, "S 3p": {"electrons_per_atom": 1.2, "centre_eV": -6.42, "lower_mark_eV": -6.8, "upper_mark_eV": -4.3}, "O 2p": {"electrons_per_atom": 5.0, "centre_eV": -2.99, "lower_mark_eV": -6.9, "upper_mark_eV": -0.7}}, "shares_within_0.3_eV_of_the_valence_band_top_percent": {"O 2p": 70, "Cu 3d": 21, "Bi 6p": 3, "Bi 6s": 3, "the rest": 3}, "shares_within_0.3_eV_of_the_conduction_band_bottom_percent": {"Cu 3d": 62, "O 2p": 26, "Bi 6p": 6, "the rest": 5}, "shares_of_the_highest_filled_state_percent": {"O 2p": 77, "Cu 3d": 18, "Bi 6p": 2, "the rest": 3}, "shares_of_the_lowest_empty_state_percent": {"Cu 3d": 65, "O 2p": 21, "Bi 6p": 7, "the rest": 7}}, "structure": {"cell": {"a": 20.121, "b": 5.395, "c": 14.227, "beta": 128.79}, "sites": [["Bi", "8f", 0.0861, 0.0432, 0.2393], ["Bi", "8f", 0.2288, 0.0011, 0.0697], ["Cu", "8f", 0.0838, 0.458, 0.8555], ["S", "8f", 0.1367, 0.4468, 0.6072], ["O", "4e", 0, 0.2865, 0.25], ["O", "4e", 0, 0.801, 0.25], ["O", "8f", 0.0958, 0.2082, 0.547], ["O", "8f", 0.0993, 0.3479, 0.0188], ["O", "8f", 0.1246, 0.4984, 0.6988], ["O", "8f", 0.1674, 0.2778, 0.4087], ["O", "8f", 0.1708, 0.2092, 0.898], ["O", "8f", 0.2299, 0.4289, 0.6697]], "relaxed_in": "r²SCAN+U (U = 3 eV on Cu)", "starting_structure": "a calculated one from the Open Quantum Materials Database"}, "ground_state": {"method": "r²SCAN+U", "program": "our DFT code", "energy_above_hull_meV_per_atom": 0, "magnetic_order": "antiferromagnetic"}, "notes_on_the_results": {"notes": ["The remaining notes are on the crystal's structure and ground state.", "The electrons with a U may settle in several states, and this is the lowest that a search found in this cell."]}, "run_times": {"this_property": ["Our DFT code, r²SCAN+U single point with density of states (88 atoms, 3×3×3 k-mesh, 180-point k-mesh for the density of states, spin-polarised): 22 min on 16 vCPUs (AMD EPYC)."]}}